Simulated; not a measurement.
{"formula": "Cu2AlBSe4", "space_group": "I-4", "property": "relaxed structure and formation energy", "method": {"name": "r²SCAN", "program": "dft", "known_error": "On compounds other than oxides and halides in our tests, it missed measured formation enthalpies by 0.06 eV per atom and volumes by 1.6% on average. Its competing phases and elements may have used one too. Put on one zero, their energies agreed within 0.13 meV per atom in nine of ten, but about one magnetic run in fifty ended in another state."}, "notes": ["A learned potential took the relaxation's first steps, and DFT finished it. No distortion of lower symmetry was looked for, except any that an order of spins or orbitals brings, so the crystal may be unstable against one.", "The hull is built from a list of measured and predicted phases of these elements, in the same method. Most of those were relaxed by a learned potential and then loosely by DFT, which in a few left the potential's cell as it was.", "In our tests the cohesive energies of 22 transition metals missed by 0.4 eV per atom on average, and a compound carries its elements' errors in proportion.", "A label such as Cu1 counts that element's sites, in the structure's order.", "Our list of phases has no other structure of this formula, so none was compared.", "r²SCAN puts Cu's and Ag's filled d levels too high, so such a compound's gap is typically 0.6 to 1.1 eV too narrow, and can close."], "structure": {"cell": {"a": 5.424, "c": 10.442}, "sites": [["Cu", "2a", 0, 0, 0], ["Cu", "2c", 0, 0.5, 0.25], ["Al", "2b", 0, 0, 0.5], ["B", "2d", 0, 0.5, 0.75], ["Se", "8g", 0.222, 0.2754, 0.8645]], "relaxed_in": "r²SCAN", "before_relaxation": {"source": "a calculated one from the Open Quantum Materials Database", "space_group": "I-4", "cell": {"a": 5.462, "c": 10.534}, "sites": [["Cu", "2a", 0, 0, 0], ["Cu", "2c", 0, 0.5, 0.25], ["Al", "2b", 0, 0, 0.5], ["B", "2d", 0, 0.5, 0.75], ["Se", "8g", 0.2213, 0.2756, 0.8641]]}}, "values": {"formation_energy_eV_per_atom": -0.455, "energy_above_hull_meV_per_atom": 35, "cohesive_energy_eV_per_atom": 3.92, "band_gap_eV": 1.83, "gap_is_direct": true, "least_direct_gap_eV": 1.83, "density_g_per_cm3": 5.2, "volume_Å3_per_atom": 19.2, "magnetic_order": "none", "dimensions_of_bonding": 3, "is_polar": false, "nearest_neighbours_Å": {"B–Se": 2.09, "Cu–Se": 2.38, "Al–Se": 2.4}, "neighbours": {"Cu1": "4 Se at 2.38 Å [CuSe₄ tetrahedron]", "Cu2": "4 Se at 2.44 Å [CuSe₄ tetrahedron, angles 104 to 121°]", "Al": "4 Se at 2.40 Å [AlSe₄ tetrahedron]", "B": "4 Se at 2.09 Å", "Se": "1 B at 2.09 Å, 2 Cu at 2.38 and 2.44 Å and 1 Al at 2.40 Å"}, "shortest_distances_of_other_pairs_Å": {"Cu–Cu": 3.76, "Cu–Al": 3.76}, "lowest_mixture_of_other_formulas": [{"formula": "CuAlSe2", "space_group": "I-42d", "share_of_atoms": 0.5, "formation_energy_eV_per_atom": -0.753, "structure_is_from": "the Materials Project"}, {"formula": "Cu3BSe4", "space_group": "I-42m", "share_of_atoms": 0.333, "formation_energy_eV_per_atom": -0.224, "structure_is_from": "Alexandria"}, {"formula": "BSe", "space_group": "C2/m", "share_of_atoms": 0.167, "formation_energy_eV_per_atom": -0.238, "structure_is_from": "our own calculations"}], "energy_above_that_mixture_meV_per_atom": 35}, "notes_on_the_results": {"notes": ["Through its 4 Se, each Cu shares corners with 4 Cu (Cu–Se–Cu 103°), 4 Al and 4 B. Through its 4 Se, Al shares corners with 8 Cu and 4 B. Through its 4 Se, B shares corners with 8 Cu and 4 Al.", "The formation energy is relative to fcc Cu, fcc Al, α-rhombohedral B and trigonal Se.", "No moments survive from a start with parallel spins.", "The band gap is direct, at Γ."]}, "run_times": {"relaxation_and_ground_state": ["The learned potential PET-MAD, first guess at the structure, which DFT may not use (8 atoms): 10 s on 4 vCPUs (AMD EPYC).", "r²SCAN single point, 2 runs (8 atoms): 10 s (75 k-points, spin-polarised) and 15 s (245 k-points) on 4 vCPUs (AMD EPYC).", "r²SCAN relaxation (8 atoms, 75 k-points, 5 steps): 14 s on 4 vCPUs (AMD EPYC).", "r²SCAN single point with band energies, 2 runs (8 atoms, 75 k-points): 8 s (bands at 3 k-points) and 20 s (bands at 80 k-points) on 4 vCPUs (AMD EPYC).", "Together these used 5.1 vCPU-minutes."]}}